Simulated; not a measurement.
{"series": "surface segregation, as the face changes (dopant: P; its sublattice: anion sites; crystal: AlAs; cover: none)", "what_changes": "the face", "about": "These values are gathered from the members' own records, and the series may have further members that aren't given here. A pair of members is compared in the methods that have both. The methods disagree on it if two put it in opposite orders, each by more than any stated margin, and it's otherwise too close to tell if one is within that margin. Signs are counted likewise. A percentage is null where the mean size is within the margin. Agreement between methods doesn't show that they're right.", "quantities": [{"quantity": "the segregation energy from a deep layer to the lowest site in the outermost layer of the atoms that it replaces, with any cover left in place, in eV", "methods_and_checks": ["Plane-wave PAW DFT on slabs in the DFT code, with no zero-point terms. The structures were relaxed with r²SCAN+rVV10, and any other method is a single point on those. This sort of step missed our check against measurements. Against 6 measured segregation enthalpies on Si(001) and Ge(001), r²SCAN+rVV10 was off by 0.29 eV on average (53% of their mean size), and too low in 4. On the same structures the error was 0.30 eV (53%) in HSE06-D3(BJ), 0.26 eV (47%) in rev-vdW-DF2, 0.28 eV (51%) in RPBE. Of 9 differences over 0.3 eV between those cases, r²SCAN+rVV10 had the right sign in 8, and was off by 0.39 eV (72%) on average. The references are all one laboratory's, from growth that may not have reached equilibrium, and no compound was checked. RPBE has no dispersion term, so can put a state that dispersion binds, as it does a large adsorbed molecule, far too high. The methods' agreement is therefore also counted without it. "], "members": [{"member": "(001)-c(4×4)β", "r²SCAN+rVV10": 0.51, "HSE06-D3(BJ)": 0.49, "rev-vdW-DF2": 0.55, "RPBE": 0.56, "ωB97M-V": 0.46}, {"member": "(110)", "r²SCAN+rVV10": 0.17, "HSE06-D3(BJ)": 0.15, "rev-vdW-DF2": 0.22, "RPBE": 0.22, "ωB97M-V": 0.15}], "agreement": {"margin": 0.03, "all methods but RPBE": {"on_each_member's_sign": {"agree": 2, "disagree": 0}, "on_each_pair's_order": {"agree": 1, "disagree": 0}}, "all methods": {"on_each_member's_sign": {"agree": 2, "disagree": 0}, "on_each_pair's_order": {"agree": 1, "disagree": 0}}, "HSE06-D3(BJ) against r²SCAN+rVV10": {"on_each_member's_sign": {"agree": 2, "disagree": 0}, "on_each_pair's_order": {"agree": 1, "disagree": 0}, "mean_difference": -0.02, "mean_absolute_difference_as_percent_of_the_mean_size": 5.9, "mean_absolute_difference_in_changes_between_members_as_percent_of_their_mean_size": 0.0}, "rev-vdW-DF2 against r²SCAN+rVV10": {"on_each_member's_sign": {"agree": 2, "disagree": 0}, "on_each_pair's_order": {"agree": 1, "disagree": 0}, "mean_difference": 0.045, "mean_absolute_difference_as_percent_of_the_mean_size": 13.2, "mean_absolute_difference_in_changes_between_members_as_percent_of_their_mean_size": 2.9}, "ωB97M-V against r²SCAN+rVV10": {"on_each_member's_sign": {"agree": 2, "disagree": 0}, "on_each_pair's_order": {"agree": 1, "disagree": 0}, "mean_difference": -0.035, "mean_absolute_difference_as_percent_of_the_mean_size": 10.3, "mean_absolute_difference_in_changes_between_members_as_percent_of_their_mean_size": 8.8}, "RPBE against r²SCAN+rVV10": {"on_each_member's_sign": {"agree": 2, "disagree": 0}, "on_each_pair's_order": {"agree": 1, "disagree": 0}, "mean_difference": 0.05, "mean_absolute_difference_as_percent_of_the_mean_size": 14.7, "mean_absolute_difference_in_changes_between_members_as_percent_of_their_mean_size": 0.0}}}, {"quantity": "the segregation energy from a deep layer to the lowest site in the second outermost layer of the atoms that it replaces, with any cover left in place, in eV", "methods_and_checks": ["Plane-wave PAW DFT on slabs in the DFT code, with no zero-point terms. The structures were relaxed with r²SCAN+rVV10, and any other method is a single point on those. This sort of step missed our check against measurements. Against 6 measured segregation enthalpies on Si(001) and Ge(001), r²SCAN+rVV10 was off by 0.29 eV on average (53% of their mean size), and too low in 4. On the same structures the error was 0.30 eV (53%) in HSE06-D3(BJ), 0.26 eV (47%) in rev-vdW-DF2, 0.28 eV (51%) in RPBE. Of 9 differences over 0.3 eV between those cases, r²SCAN+rVV10 had the right sign in 8, and was off by 0.39 eV (72%) on average. The references are all one laboratory's, from growth that may not have reached equilibrium, and no compound was checked. RPBE has no dispersion term, so can put a state that dispersion binds, as it does a large adsorbed molecule, far too high. The methods' agreement is therefore also counted without it. "], "members": [{"member": "(001)-c(4×4)β", "r²SCAN+rVV10": 0.14, "HSE06-D3(BJ)": 0.13, "rev-vdW-DF2": 0.16, "RPBE": 0.17, "ωB97M-V": 0.11}, {"member": "(110)", "r²SCAN+rVV10": 0.0, "HSE06-D3(BJ)": -0.01, "rev-vdW-DF2": 0.0, "RPBE": 0.0, "ωB97M-V": -0.01}], "agreement": {"margin": 0.03, "all methods but RPBE": {"on_each_member's_sign": {"agree": 1, "disagree": 0, "too_close_to_tell": 1}, "on_each_pair's_order": {"agree": 1, "disagree": 0}}, "all methods": {"on_each_member's_sign": {"agree": 1, "disagree": 0, "too_close_to_tell": 1}, "on_each_pair's_order": {"agree": 1, "disagree": 0}}, "HSE06-D3(BJ) against r²SCAN+rVV10": {"on_each_member's_sign": {"agree": 1, "disagree": 0, "too_close_to_tell": 1}, "on_each_pair's_order": {"agree": 1, "disagree": 0}, "mean_difference": -0.01, "mean_absolute_difference_as_percent_of_the_mean_size": 14.3, "mean_absolute_difference_in_changes_between_members_as_percent_of_their_mean_size": 0.0}, "rev-vdW-DF2 against r²SCAN+rVV10": {"on_each_member's_sign": {"agree": 1, "disagree": 0, "too_close_to_tell": 1}, "on_each_pair's_order": {"agree": 1, "disagree": 0}, "mean_difference": 0.01, "mean_absolute_difference_as_percent_of_the_mean_size": 14.3, "mean_absolute_difference_in_changes_between_members_as_percent_of_their_mean_size": 14.3}, "ωB97M-V against r²SCAN+rVV10": {"on_each_member's_sign": {"agree": 1, "disagree": 0, "too_close_to_tell": 1}, "on_each_pair's_order": {"agree": 1, "disagree": 0}, "mean_difference": -0.02, "mean_absolute_difference_as_percent_of_the_mean_size": 28.6, "mean_absolute_difference_in_changes_between_members_as_percent_of_their_mean_size": 14.3}, "RPBE against r²SCAN+rVV10": {"on_each_member's_sign": {"agree": 1, "disagree": 0, "too_close_to_tell": 1}, "on_each_pair's_order": {"agree": 1, "disagree": 0}, "mean_difference": 0.015, "mean_absolute_difference_as_percent_of_the_mean_size": 21.4, "mean_absolute_difference_in_changes_between_members_as_percent_of_their_mean_size": 21.4}}}]}